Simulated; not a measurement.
{"formula": "Ag12Au6Al", "space_group": "R-3", "property": "relaxed structure and formation energy", "method": {"name": "r²SCAN", "program": "dft", "known_error": "On alloys and other crystals with few anions or none in our tests, it missed measured formation enthalpies by 0.05 eV per atom and volumes by 1.5% on average. Its competing phases and elements may have used any of our builds. Put on one zero, their energies agreed within 0.13 meV per atom in nine of ten, but about one magnetic run in fifty ended in another state."}, "notes": ["A learned potential took the relaxation's first steps, and DFT finished it. No distortion of lower symmetry was looked for, except any that an order of spins or orbitals brings, so the crystal may be unstable against one.", "The values with spin–orbit coupling rest on a further run, with no atom moved. All the others leave it out.", "The hull is built from a list of measured and predicted phases of these elements, in the same method. Most of those were relaxed by a learned potential and then loosely by DFT, which in a few left the potential's cell as it was.", "In our tests the cohesive energies of 22 transition metals missed by 0.4 eV per atom on average, and a compound carries its elements' errors in proportion.", "The states at the Fermi level are averaged over about 0.1 eV.", "A label such as Ag1 counts that element's sites, in the structure's order.", "The formation energy is relative to fcc Ag, fcc Au and fcc Al.", "Our list of phases has no other structure of this formula, so none was compared."], "structure": {"cell": {"a": 9.804, "c": 12.184}, "sites": [["Ag", "18f", 0.0355, 0.1826, 0.8081], ["Ag", "18f", 0.0639, 0.8532, 0.4115], ["Au", "18f", 0.0326, 0.4411, 0.7066], ["Al", "3a", 0, 0, 0]], "relaxed_in": "r²SCAN", "before_relaxation": {"source": "a calculated one from the Alexandria database", "space_group": "R-3", "cell": {"a": 9.919, "c": 12.308}, "sites": [["Ag", "18f", 0.0378, 0.1832, 0.8084], ["Ag", "18f", 0.064, 0.8518, 0.4116], ["Au", "18f", 0.0338, 0.4417, 0.7074], ["Al", "3a", 0, 0, 0]]}}, "values": {"formation_energy_eV_per_atom": -0.05, "energy_above_hull_meV_per_atom": 52, "cohesive_energy_eV_per_atom": 3.13, "band_gap_eV": 0.0, "states_at_fermi_level_per_eV_per_atom": 0.31, "unenhanced_sommerfeld_coefficient_mJ_per_K2_per_mol_of_atoms": 0.74, "density_g_per_cm3": 12.29, "volume_Å3_per_atom": 17.79, "magnetic_order": "none", "formation_energy_with_spin_orbit_eV_per_atom": -0.052, "band_gap_with_spin_orbit_eV": 0.0, "states_at_fermi_level_with_spin_orbit_per_eV_per_atom": 0.31, "dimensions_of_bonding": 3, "is_polar": false, "nearest_neighbours_Å": {"Au–Al": 2.7, "Ag–Au": 2.8, "Ag–Ag": 2.81}, "neighbours": {"Ag1": "5 Ag (1 at 2.81, 3 at 2.85 and 1 at 3.11 Å), 5 Au at 2.83 to 3.04 Å and 1 Al at 2.86 Å", "Ag2": "4 Au at 2.80 to 2.95 Å and 7 Ag at 2.81 to 3.18 Å", "Au": "1 Al at 2.70 Å, 9 Ag at 2.80 to 3.04 Å and 2 Au at 2.83 Å [distorted icosahedron]", "Al": "6 Au at 2.70 Å and 6 Ag at 2.86 Å [icosahedron]"}, "lowest_mixture_of_other_formulas": [{"formula": "Ag3Au", "space_group": "Pm-3m", "share_of_atoms": 0.8, "formation_energy_eV_per_atom": -0.059, "structure_is_from": "the Materials Project"}, {"formula": "Au7Al4", "space_group": "P2_1/m", "share_of_atoms": 0.145, "formation_energy_eV_per_atom": -0.349, "structure_is_from": "our own calculations"}, {"formula": "Ag4Au3", "space_group": "Immm", "share_of_atoms": 0.055, "formation_energy_eV_per_atom": -0.074, "structure_is_from": "Alexandria"}], "energy_above_that_mixture_meV_per_atom": 52}, "notes_on_the_results": {"notes": ["No lower state came from starting with parallel spins."]}, "run_times": {"relaxation_and_ground_state": ["The learned potential PET-MAD, first guess at the structure, which DFT may not use (19 atoms): 11 s on 4 vCPUs (Intel Xeon).", "r²SCAN single point, 2 runs (19 atoms): 23 s (108 k-points, light settings) and 42 s (32 k-points, spin-polarised) on 4 vCPUs (Intel Xeon).", "r²SCAN single point, 3 runs (19 atoms): from 10 s (108 k-points, spin-polarised, light settings) to 28 s (250 k-points) on 16 vCPUs (Intel Xeon), summing to 54 s.", "r²SCAN relaxation (19 atoms, 108 k-points, 5 steps): 23 s on 16 vCPUs (Intel Xeon).", "r²SCAN single point with band energies (19 atoms, 128 k-points, bands at 136 k-points): 31 s on 16 vCPUs (Intel Xeon).", "r²SCAN single point with density of states (19 atoms, 54 k-points, 432-point k-mesh for the density of states): 16 s on 16 vCPUs (Intel Xeon).", "r²SCAN+SOC single point with density of states (19 atoms, 54 k-points, 432-point k-mesh for the density of states): 1.8 min on 16 vCPUs (Intel Xeon).", "Together these used 67 vCPU-minutes."]}}